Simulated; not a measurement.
{"formula": "C10H12AgAsF6N4", "space_group": "C2/c", "property": "refractive index and optical absorption", "method": {"name": "r²SCAN+rVV10 by independent particles, moved to HSE06's gap, without excitons, local fields, phonons or spin–orbit coupling", "program": "dft", "known_error": "In our tests on three crystals of molecules or rare-gas atoms the refractive index was 6 to 9% too high, partly because their relaxed cells are denser than the measured ones."}, "notes": ["The onsets rest on HSE06's gap, which is too narrow in such crystals, and leave out excitons, which lower a real edge and so take back much of that error, or reverse it. In our two tests, that gap lay 0.3 and 0.4 eV above the measured edge of absorption.", "The remaining notes are on the crystal's structure and ground state.", "r²SCAN+rVV10 puts Cu's and Ag's filled d levels too high, so such a compound's gap is typically 0.6 to 1.1 eV too narrow, and can close."], "values": {"refractive_index_at_long_wavelengths": 1.72, "electronic_permittivity": 2.97, "refractive_index_at_589_nm": 1.77, "refractive_index_at_589_nm_by_polarisation": {"along b": 1.55, "at 39° from c": 1.8, "at 26° from a": 1.92}, "birefringence_at_long_wavelengths": 0.324, "birefringence_at_589_nm": 0.37, "abbe_number": 22, "onset_of_direct_absorption_at_1_per_μm_eV": 4.1, "onset_above_band_gap_eV": 0.09, "onset_of_direct_absorption_at_10_per_μm_eV": 4.16, "direct_absorption_at_589_nm_per_μm": 0, "efficiency_of_an_ideal_solar_cell_0.5_μm_thick_by_direct_absorption_percent": 0.0}, "structure": {"cell": {"a": 11.156, "b": 12.292, "c": 10.032, "beta": 103.02}, "sites": [["Ag", "4e", 0, 0.0647, 0.25], ["C", "8f", 0.0964, 0.3714, 0.4491], ["C", "8f", 0.1097, 0.3988, 0.5868], ["C", "8f", 0.1858, 0.1066, 0.5233], ["C", "8f", 0.1983, 0.3689, 0.3934], ["C", "8f", 0.2259, 0.4216, 0.6622], ["As", "4c", 0.25, 0.25, 0], ["N", "8f", 0.0833, 0.1049, 0.5769], ["N", "8f", 0.1729, 0.0815, 0.3902], ["H", "8f", 0.0018, 0.1136, 0.5087], ["H", "8f", 0.0063, 0.3515, 0.3872], ["H", "8f", 0.0314, 0.4018, 0.6336], ["H", "8f", 0.0894, 0.1507, 0.6619], ["H", "8f", 0.1921, 0.3467, 0.2876], ["H", "8f", 0.2415, 0.4423, 0.7695], ["F", "8f", 0.1456, 0.2014, 0.8554], ["F", "8f", 0.1471, 0.2143, 0.1005], ["F", "8f", 0.1832, 0.3773, 0.9737]], "relaxed_in": "r²SCAN+rVV10", "starting_structure": "a measured one from the Crystallography Open Database"}, "ground_state": {"method": "r²SCAN+rVV10", "program": "dft", "energy_above_hull_meV_per_atom": 196, "magnetic_order": "none"}, "notes_on_the_results": {"notes": ["Every transition is moved up by 0.94 eV, which makes the least direct gap 4.06 eV, as in HSE06. The band gap in HSE06 is 4.01 eV, and without phonons nothing is absorbed between the two.", "The transition across r²SCAN+rVV10's least direct gap, at Γ, is weak: its Kane energy 2|p|²/m is 0.02 eV, as a mean over polarisations. The first transition at that point whose mean Kane energy is 1 eV or more lies 1.12 eV higher.", "The polarisations' onsets lie close together: their spread, from where one reaches 1 per μm to where all do, is 0.06 eV.", "Up to 11 eV, the mean ε₂, smoothed by 0.1 eV, has 6 peaks, of which the lowest in energy and the most prominent are 1.4 at 4.6 eV, 3.8 at 5.6 eV, 2.0 at 7.5 eV and 1.6 at 9.2 eV.", "The remaining notes are on the crystal's structure and ground state.", "Its volume ends 8% smaller than in the measured structure from which it began. The calculation leaves out thermal and zero-point expansion."]}, "run_times": {"this_property": ["HSE06 single point with band energies (68 atoms, 8 k-points, bands at 4 k-points): 48 s on 16 vCPUs (Intel Xeon).", "r²SCAN+rVV10 single point with independent-particle optics (68 atoms, 32 k-points, 16-point k-mesh for the optics, 311 bands, k·p interpolation between the k-points): 82 s on 16 vCPUs (Intel Xeon).", "r²SCAN+rVV10 single point with independent-particle optics (68 atoms, 32 k-points, 1 k-point for the optics, 95 empty bands): 50 s on 16 vCPUs (Intel Xeon).", "Together these used 48 vCPU-minutes."]}}